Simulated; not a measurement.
{"formula": "La3YN4", "space_group": "P2/c", "property": "orbital make-up of the electronic states", "method": {"name": "r²SCAN, with Löwdin's projections of the states", "program": "our DFT code", "known_error": "In our tests on 61 crystals, our DFT code and VASP agreed within 0.05 eV on a centre and 1 point on a share nine times in ten, but another choice of orbitals often changes a share by 10 to 60% of itself, and typically moves a centre by 0.1 eV, or by 0.3 for an early metal's d and 0.7 for a metal's p."}, "notes": ["Our DFT code projects the states on free atoms' orbitals, made orthogonal by Löwdin's method, and our own script averages over energy, so counts and shares are approximate.", "A shell's centre is the mean energy of the middle 80% of its filled states, over all its element's atoms, and its marks are the means around their 10% and 90% points. Its count includes its share of the bonds, so a formally empty shell has one too.", "What a shell has below the lowest energy that is counted, as in the 2s bands of N, O and F, is left out, so its count can be short.", "Energies are from the valence-band top, and states are counted down to −12 eV. A shell may have gaps between its marks, so its centre is a mean and needn't be a level. Weight in a distant band can pull a mark far out, and the centre too.", "The shares of the highest filled and the lowest empty state are means over any states that are degenerate with them. Those within 0.3 eV can differ, since a flatter band nearby can outweigh that state.", "The rest of the states lies in shells that aren't named, such as most elements' outer s, or in no orbital, as between the atoms. Most metals' empty p shells aren't projected on, so their neighbours' counts and shares take in part of that weight.", "The d shells of La and Y are wide enough to take in part of the neighbours' states, so their weight in the filled states can be too high.", "The f shell of La is empty in the free atom, so its count is mixed in from other states, and its weight in the filled states depends much on the projection.", "r²SCAN puts the empty f levels of La too low, so their share of the lowest empty states can be too high."], "caution": "The crystal's structure or ground state is in some doubt; see the notes after the results.", "values": {"filled_shells": {"La 5d": {"electrons_per_atom": 1.5, "centre_eV": -1.74, "lower_mark_eV": -5.9, "upper_mark_eV": -0.7}, "La 4f": {"electrons_per_atom": 0.2, "centre_eV": -1.21, "lower_mark_eV": -4.9, "upper_mark_eV": -0.4}, "Y 4d": {"electrons_per_atom": 1.4, "centre_eV": -1.63, "lower_mark_eV": -6.6, "upper_mark_eV": -0.7}, "N 2p": {"electrons_per_atom": 4.0, "centre_eV": -1.38, "lower_mark_eV": -2.4, "upper_mark_eV": -0.5}}, "shares_within_0.3_eV_of_the_valence_band_top_percent": {"N 2p": 76, "La 5d": 8, "La 4f": 4, "Y 4d": 3, "the rest": 9}, "shares_within_0.3_eV_of_the_conduction_band_bottom_percent": {"La 5d": 69, "Y 4d": 14, "N 2p": 12, "La 4f": 3, "the rest": 1}, "shares_of_the_highest_filled_state_percent": {"N 2p": 82, "La 4f": 7, "La 5d": 3, "Y 4d": 1, "the rest": 7}, "shares_of_the_lowest_empty_state_percent": {"La 5d": 70, "Y 4d": 17, "N 2p": 9, "La 4f": 2, "the rest": 1}}, "structure": {"cell": {"a": 6.376, "b": 7.37, "c": 6.369, "beta": 109.49}, "sites": [["La", "2e", 0, 0.1224, 0.25], ["La", "2e", 0, 0.6303, 0.25], ["La", "2f", 0.5, 0.3702, 0.25], ["Y", "2f", 0.5, 0.8762, 0.25], ["N", "4g", 0.2528, 0.361, 0.5099], ["N", "4g", 0.263, 0.1232, 0.9961]], "relaxed_in": "r²SCAN", "starting_structure": "a calculated one from the Alexandria database"}, "ground_state": {"method": "r²SCAN", "program": "our DFT code", "energy_above_hull_meV_per_atom": 44, "magnetic_order": "none"}, "notes_on_the_results": {"notes": ["The remaining notes are on the crystal's structure and ground state.", "In r²SCAN, a gap as narrow as this crystal's is often half the real one, or less."]}, "run_times": {"this_property": ["Our DFT code, r²SCAN single point with density of states (16 atoms, 100 k-points, 648-point k-mesh for the density of states): 41 s on 16 vCPUs (AMD EPYC)."]}}